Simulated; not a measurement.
{"formula": "KPbCeBr6", "space_group": "P-31c", "property": "refractive index and optical absorption", "method": {"name": "r²SCAN+U by independent particles, moved to HSE06's gap, without excitons, local fields, phonons or spin–orbit coupling", "program": "dft", "known_error": "We have no test on magnets, and in our tests on 54 other crystals with direct gaps over 1.2 eV, it missed the refractive index measured below the gap by 3% on average."}, "notes": ["Spin–orbit coupling, which is left out, splits a partly filled f shell, and may change the gap and this spectrum markedly.", "The onsets share the error of HSE06's gap. We have no test on such magnets, and in our tests on 44 magnetic insulators of 3d metals HSE06 missed the measured gap by 0.7 eV on average.", "The remaining notes are on the crystal's structure and ground state.", "In our tests on UO₂, CeO₂ and CeF₃, the gap in r²SCAN+U was about 1 to 3 eV too narrow (against the measured gaps in Chen and Kaltsoyannis, J. Phys. Chem. C 126, 11426, 2022; Lukens et al., Chemical Science, 2023; and Itoh et al., Journal of Luminescence, 2009).", "r²SCAN+U can choose the wrong magnetic order, or give one to a crystal that really has none."], "caution": "Some of these results are doubtful; see the notes after them.", "values": {"refractive_index_at_long_wavelengths": 1.7, "electronic_permittivity": 2.9, "refractive_index_at_589_nm": 1.73, "refractive_index_at_589_nm_by_polarisation": {"across c": 1.74, "along c": 1.7}, "birefringence_at_long_wavelengths": 0.034, "birefringence_at_589_nm": 0.037, "abbe_number": 41, "onset_of_direct_absorption_at_1_per_μm_eV": 5.91, "onset_above_band_gap_eV": 1.07, "onset_of_direct_absorption_at_10_per_μm_eV": 7.32, "direct_absorption_at_589_nm_per_μm": 0, "efficiency_of_an_ideal_solar_cell_0.5_μm_thick_by_direct_absorption_percent": 0.0}, "structure": {"cell": {"a": 7.718, "c": 13.888}, "sites": [["K", "2b", 0, 0, 0], ["Pb", "2c", "1/3", "2/3", 0.25], ["Ce", "2d", "2/3", "1/3", 0.25], ["Br", "12i", 0.0107, 0.3662, 0.6301]], "relaxed_in": "r²SCAN+U (U = 1 eV on Ce)", "starting_structure": "a calculated one from the Alexandria database"}, "ground_state": {"method": "r²SCAN+U", "program": "dft", "energy_above_hull_meV_per_atom": 20, "magnetic_order": "ferromagnetic", "kind_of_order_is_decided_in_this_method": false}, "notes_on_the_results": {"notes": ["Every transition is moved up by 2.68 eV, which makes the least direct gap 4.83 eV, as in HSE06. That is also its band gap.", "The transition across r²SCAN+U's least direct gap, at M, is forbidden or nearly so: its Kane energy 2|p|²/m is under 0.01 eV. The first transition at that point whose mean Kane energy is 1 eV or more lies 2.56 eV higher.", "Direct absorption that is under 1 per μm, but can still matter in a thick piece, begins at the least direct gap of 4.83 eV.", "The polarisations' onsets lie close together: their spread, from where one reaches 1 per μm to where all do, is 0.03 eV.", "Up to 12 eV, the mean ε₂, smoothed by 0.1 eV, has peaks of 0.35 at 6.7 eV, 6.3 at 7.6 eV, 7.2 at 8.5 eV and 4.7 at 10.4 eV.", "The shift exceeds the gap that it corrects, so the strength of the absorption near the edge is uncertain. Where that absorption is strong, the index is uncertain too, even at long wavelengths. In a magnet one shift for all transitions is crude, and those within an ion's own shell, which colour many such crystals, are missing. With Pb, spin–orbit coupling could lower the edge by anything from almost nothing to about 1.2 eV, and no value from this spectrum is corrected for that. If p, d or f levels of Pb form a band edge, spin–orbit coupling mixes them, which can brighten a weak or forbidden transition, though not one that parity forbids. r²SCAN+U misplaces the f levels of Ce, so the transitions from or to them are unreliable.", "The remaining notes are on the crystal's structure and ground state.", "The magnetic order is undecided, since the lowest states are too close to rank with confidence. The spins lie 7.7 Å or more apart and hardly couple, so they would be paramagnetic at all but the lowest temperatures."]}, "run_times": {"this_property": ["HSE06 single point with band energies (18 atoms, 12 k-points, bands at 2 k-points, spin-polarised): 4.4 min on 16 vCPUs (Intel Xeon).", "r²SCAN+U single point with independent-particle optics, 2 runs (18 atoms, 75 k-points, spin-polarised): 47 s (1 k-point for the optics, 63 empty bands) and 8.7 min (144 empty bands, k·p interpolation between the k-points) on 16 vCPUs.", "Together these used 3.7 vCPU-hours."]}}